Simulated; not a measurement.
{"formula": "AcWO4F", "space_group": "C2/m", "property": "refractive index and optical absorption", "method": {"name": "r²SCAN by independent particles, moved to HSE06's gap, without excitons, local fields, phonons or spin–orbit coupling", "program": "dft", "known_error": "In our tests on 54 crystals with direct gaps over 1.2 eV, it missed the refractive index measured below the gap by 3% on average, while Abbe numbers were about a quarter too high, and absorption near the edge was often only half the measured."}, "notes": ["If p, d or f levels of W form a band edge, spin–orbit coupling mixes them, which can brighten a weak or forbidden transition, though not one that parity forbids, and can shrink the spread between polarisations.", "The onsets share the error of HSE06's gap. In our tests on 35 oxides of early transition metals to which it gave over 4 eV, HSE06's gap was always wider than the measured one, mostly an edge of absorption, by 1.0 eV on average.", "Coordinates of k are in the reciprocal axes of the conventional cell.", "The remaining notes are on the crystal's structure and ground state.", "In a wide-gap oxide of Ti, V, Nb, Ta, Mo or W, the gap in r²SCAN is typically 0 to 15% below the measured edge of absorption, by our tests."], "structure": {"cell": {"a": 10.264, "b": 7.9, "c": 7.334, "beta": 107.5}, "sites": [["Ac", "4i", 0.2069, 0, 0.1184], ["W", "4i", 0.3515, 0, 0.7297], ["O", "4i", 0.2711, 0, 0.4808], ["O", "4i", 0.4695, 0, 0.2215], ["O", "8j", 0.2008, 0.3228, 0.1565], ["F", "4i", 0.0157, 0, 0.8267]], "relaxed_in": "r²SCAN", "starting_structure": "a calculated one from the Alexandria database"}, "values": {"refractive_index_at_long_wavelengths": 1.71, "electronic_permittivity": 2.93, "refractive_index_at_589_nm": 1.74, "refractive_index_at_589_nm_by_polarisation": {"along b": 1.7, "nearly perpendicular to the bc plane": 1.74, "at 3° from c": 1.76}, "birefringence_at_long_wavelengths": 0.052, "birefringence_at_589_nm": 0.055, "abbe_number": 43, "onset_of_direct_absorption_at_1_per_μm_eV": 6.42, "onset_above_band_gap_eV": 0.24, "onset_of_direct_absorption_at_10_per_μm_eV": 6.68, "direct_absorption_at_589_nm_per_μm": 0, "efficiency_of_an_ideal_solar_cell_0.5_μm_thick_by_direct_absorption_percent": 0.0}, "ground_state": {"method": "r²SCAN", "program": "dft", "energy_above_hull_meV_per_atom": 49, "magnetic_order": "none"}, "notes_on_the_results": {"notes": ["Every transition is moved up by 1.10 eV, which makes the least direct gap 6.27 eV, as in HSE06. The band gap in HSE06 is 6.17 eV, and without phonons nothing is absorbed between the two.", "The transition across r²SCAN's least direct gap, at the zone-boundary point k = (0, 0, 0.5), is forbidden or nearly so: its Kane energy 2|p|²/m is under 0.01 eV. The first transition at that point whose mean Kane energy is 1 eV or more lies 0.32 eV higher.", "Some polarisation reaches 1 per μm at 6.31 eV, and at 6.56 eV all of them do, a spread of 0.25 eV. The first polarisation lies along b and the last at 8° from c, 90° apart.", "Up to 13 eV, the mean ε₂, smoothed by 0.1 eV, has peaks of 4.6 at 7.1 eV, 3.2 at 8.9 eV, 3.7 at 10.6 eV and 3.9 at 11.1 eV."]}, "run_times": {"this_property": ["HSE06 single point with band energies (14 atoms, 18 k-points, bands at 4 k-points): 18 s on 16 vCPUs (Intel Xeon).", "r²SCAN single point with independent-particle optics, 2 runs (14 atoms, 60 k-points): 44 s (1 k-point for the optics, 67 empty bands) and 7.4 min (89 empty bands, k·p interpolation between the k-points) on 4 vCPUs (Intel Xeon).", "Together these used 37 vCPU-minutes."]}}